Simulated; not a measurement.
{"material": "Ge/Si₀.₇₁₈₇₅Ge₀.₂₁₈₇₅Sn₀.₀₆₂₅ on Si₀.₁₂₅Ge₀.₈₇₅(001)", "family": "junctions of silicon, germanium and tin", "design": {"substrate": "Si0.125Ge0.875", "face": "001", "first": "Ge", "second": "Si0.71875Ge0.21875Sn0.0625"}, "junction": "Ge/Si₀.₇₁₈₇₅Ge₀.₂₁₈₇₅Sn₀.₀₆₂₅ on Si₀.₁₂₅Ge₀.₈₇₅(001)", "substrate": "Si0.125Ge0.875", "face": "001", "method": "VASP. Each layer is strained to the substrate's lattice and relaxed in r²SCAN+rVV10. Its band edges are HSE06's, plus the shift that spin–orbit coupling gives the valence edge in r²SCAN. A superlattice of the two, relaxed in r²SCAN, lines them up. An alloy's conduction edge is the centre of its lowest unfolded valley. Its valence edge comes from the centre of its cell's three top levels, split again by the standard three-band formula, with its parents' calculated splitting under this strain and the cell's own strength of spin–orbit coupling.", "check_against_measurements": {"summary": "Against 19 measured junctions on (001), the barrier for holes missed by 0.10 eV on average, which passed narrowly. Most were measured by only one laboratory each, 17 have pure silicon as one side, and only three differ in tin, by up to 10%. The four barriers for electrons all join silicon to alloys with at most 35% germanium, so those in germanium-rich or tin alloys are unchecked, as are junctions of germanium with its tin alloys, the (110) face and the gaps.", "properties": {"barrier for holes": {"bar": "met", "least_change_taken_as_resolved": "0.2 eV"}, "barrier for electrons": {"bar": "missed, with only four measured junctions against the six needed, though those were 0.05 eV off on average", "least_change_taken_as_resolved": "0.2 eV"}}}, "limits": "The atoms are at rest and the interfaces abrupt. Each layer is taken as coherent and uniform, whether or not it could be grown so. This method's gaps are mostly too small, by up to about 0.3 eV in cubic III–V compounds, 0.5 in cubic II–VI ones and 0.9 in ZnO, so it can close a narrow gap that is really open. Against the centre of the top levels in cells of 256 atoms, in r²SCAN without spin–orbit coupling, an alloy's valence edge was mostly within 0.04 eV, but up to 0.12 too low in alloys of very unlike anions, whose highest, partly localised level lay up to 0.18 above it. The small cell also mixes the valleys, so the conduction edge can lie 0.3 eV above the cell's lowest level, and is then uncertain by about 0.1.", "definition": "A barrier is the step in energy that a carrier meets in passing from the first layer into the second, as the mean of the superlattice's two interfaces. For electrons it is the second layer's conduction edge less the first's, and for holes the first layer's valence edge less the second's.", "barriers_eV": {"HSE06": {"electrons": -0.426, "holes": 0.364}, "HSE06 with spin–orbit coupling": {"electrons": -0.426, "holes": 0.438}}, "alignment_as_calculated": "of type II, with electrons in the second layer and holes in the first, whose edges lie 0.28 eV apart", "first_layer": {"material": "Ge", "cell": "four atoms", "unstrained_a_by_Vegards_law_A": 5.65, "mean_strain_in_plane_percent": -0.48, "strain_along_growth_axis_percent": 0.45, "mean_tensile_stress_in_plane_GPa": -0.7, "mean_bond_lengths_A": {"Ge–Ge": 2.442}, "band_gap_eV": {"HSE06": 0.803, "HSE06 with spin–orbit coupling": 0.707}, "HSE06_valleys_above_conduction_edge_eV": {"L": [-0.0, -0.0, -0.0, -0.0], "Γ": [0.12], "Δ": [0.18, 0.18, 0.27], "X": [0.39, 0.39, 0.47]}, "r2SCAN_splitting_of_top_two_valence_bands_eV": 0.047, "structure_before_relaxing": {"cell_A": [[3.976, 0.0, 0.0], [0.0, 3.976, 0.0], [0.0, 0.0, 5.676]], "symbols": ["Ge", "Ge", "Ge", "Ge"], "positions_A": [[0.0, 0.0, 0.709], [1.988, 0.0, 2.128], [1.988, 1.988, 3.547], [0.0, 1.988, 4.966]]}, "structure_after_relaxing": {"cell_A": [[3.976, 0.0, 0.0], [0.0, 3.976, 0.0], [0.0, 0.0, 5.676]], "symbols": ["Ge", "Ge", "Ge", "Ge"], "positions_A": [[0.0, 0.0, 0.709], [1.988, 0.0, 2.128], [1.988, 1.988, 3.547], [0.0, 1.988, 4.966]]}}, "second_layer": {"material": "Si0.71875Ge0.21875Sn0.0625", "cell": "one special quasirandom structure of 32 atoms", "unstrained_a_by_Vegards_law_A": 5.548, "mean_strain_in_plane_percent": 1.35, "strain_along_growth_axis_percent": -1.22, "mean_tensile_stress_in_plane_GPa": 2.3, "mean_bond_lengths_A": {"Ge–Ge": 2.467, "Ge–Sn": 2.585, "Si–Ge": 2.408, "Si–Si": 2.382, "Si–Sn": 2.546}, "band_gap_eV": {"HSE06": 0.741, "HSE06 with spin–orbit coupling": 0.719}, "HSE06_valleys_above_conduction_edge_eV": {"Δ": [0.28, 0.28, 0.0], "X": [0.35, 0.38, 0.13], "L": [0.72, 0.7, 0.72, 0.73], "Γ": [1.83]}, "splitting_of_top_two_valence_bands_from_its_parents_under_this_strain_eV": 0.142, "small_cells_own_highest_level_above_the_valence_edge_eV": -0.027, "structure_before_relaxing": {"cell_A": [[7.952, 0.0, 0.0], [0.0, 7.952, 0.0], [0.0, 0.0, 10.957]], "symbols": ["Ge", "Ge", "Si", "Si", "Si", "Si", "Si", "Ge", "Si", "Si", "Si", "Si", "Si", "Ge", "Ge", "Si", "Si", "Si", "Si", "Si", "Si", "Si", "Si", "Ge", "Si", "Ge", "Sn", "Si", "Si", "Si", "Si", "Sn"], "positions_A": [[0.0, 0.0, 0.685], [1.988, 0.0, 2.054], [1.988, 1.988, 3.424], [0.0, 1.988, 4.794], [0.0, 0.0, 6.163], [1.988, 0.0, 7.533], [1.988, 1.988, 8.902], [0.0, 1.988, 10.272], [0.0, 3.976, 0.685], [1.988, 3.976, 2.054], [1.988, 5.964, 3.424], [0.0, 5.964, 4.794], [0.0, 3.976, 6.163], [1.988, 3.976, 7.533], [1.988, 5.964, 8.902], [0.0, 5.964, 10.272], [3.976, 0.0, 0.685], [5.964, 0.0, 2.054], [5.964, 1.988, 3.424], [3.976, 1.988, 4.794], [3.976, 0.0, 6.163], [5.964, 0.0, 7.533], [5.964, 1.988, 8.902], [3.976, 1.988, 10.272], [3.976, 3.976, 0.685], [5.964, 3.976, 2.054], [5.964, 5.964, 3.424], [3.976, 5.964, 4.794], [3.976, 3.976, 6.163], [5.964, 3.976, 7.533], [5.964, 5.964, 8.902], [3.976, 5.964, 10.272]]}, "structure_after_relaxing": {"cell_A": [[7.952, 0.0, 0.0], [0.0, 7.952, 0.0], [0.0, 0.0, 10.961]], "symbols": ["Ge", "Ge", "Si", "Si", "Si", "Si", "Si", "Ge", "Si", "Si", "Si", "Si", "Si", "Ge", "Ge", "Si", "Si", "Si", "Si", "Si", "Si", "Si", "Si", "Ge", "Si", "Ge", "Sn", "Si", "Si", "Si", "Si", "Sn"], "positions_A": [[-0.017, 0.001, 0.664], [1.993, 0.016, 2.122], [1.971, 2.017, 3.481], [-0.003, 1.986, 4.797], [0.021, 0.035, 6.159], [1.97, 0.052, 7.504], [1.988, 1.96, 8.874], [0.015, 2.012, 10.217], [0.036, 3.976, 0.659], [1.97, 3.958, 2.096], [1.991, 5.934, 3.47], [0.109, 5.966, 4.892], [-0.011, 3.942, 6.14], [1.974, 3.918, 7.5], [1.884, 5.99, 8.825], [-0.028, 5.942, 10.261], [3.987, 0.119, 0.765], [5.956, 0.136, 2.025], [5.981, 1.967, 3.471], [3.98, 1.989, 4.803], [3.958, 0.015, 6.187], [5.986, 0.009, 7.497], [5.964, 1.995, 8.85], [3.958, 1.986, 10.243], [3.935, 3.862, 0.759], [5.983, 3.844, 2.002], [5.956, 5.986, 3.451], [3.864, 5.961, 4.903], [3.989, 3.96, 6.168], [5.982, 3.965, 7.489], [6.075, 5.955, 8.798], [4.008, 5.969, 10.297]]}}, "superlattice_before_relaxing": {"cell_A": [[7.952, 0.0, 0.0], [0.0, 7.952, 0.0], [0.0, 0.0, 33.468]], "symbols": ["Ge", "Ge", "Ge", "Ge", "Ge", "Ge", "Ge", "Ge", "Ge", "Ge", "Ge", "Ge", "Ge", "Ge", "Ge", "Ge", "Ge", "Ge", "Ge", "Ge", "Ge", "Ge", "Ge", "Ge", "Ge", "Ge", "Ge", "Ge", "Ge", "Ge", "Ge", "Ge", "Ge", "Ge", "Ge", "Ge", "Ge", "Ge", "Ge", "Ge", "Ge", "Ge", "Ge", "Ge", "Ge", "Ge", "Ge", "Ge", "Ge", "Ge", "Si", "Si", "Si", "Si", "Si", "Ge", "Si", "Si", "Si", "Si", "Si", "Ge", "Ge", "Si", "Si", "Si", "Si", "Si", "Si", "Si", "Si", "Ge", "Si", "Ge", "Sn", "Si", "Si", "Si", "Si", "Sn", "Ge", "Ge", "Si", "Si", "Si", "Si", "Si", "Si", "Si", "Si", "Si", "Si", "Si", "Ge", "Sn", "Si"], "positions_A": [[0.0, 0.0, 0.709], [1.988, 0.0, 2.128], [1.988, 1.988, 3.547], [0.0, 1.988, 4.966], [0.0, 0.0, 6.385], [1.988, 0.0, 7.804], [1.988, 1.988, 9.223], [0.0, 1.988, 10.642], [0.0, 0.0, 12.06], [1.988, 0.0, 13.479], [1.988, 1.988, 14.898], [0.0, 1.988, 16.317], [0.0, 3.976, 0.709], [1.988, 3.976, 2.128], [1.988, 5.964, 3.547], [0.0, 5.964, 4.966], [0.0, 3.976, 6.385], [1.988, 3.976, 7.804], [1.988, 5.964, 9.223], [0.0, 5.964, 10.642], [0.0, 3.976, 12.06], [1.988, 3.976, 13.479], [1.988, 5.964, 14.898], [0.0, 5.964, 16.317], [3.976, 0.0, 0.709], [5.964, 0.0, 2.128], [5.964, 1.988, 3.547], [3.976, 1.988, 4.966], [3.976, 0.0, 6.385], [5.964, 0.0, 7.804], [5.964, 1.988, 9.223], [3.976, 1.988, 10.642], [3.976, 0.0, 12.06], [5.964, 0.0, 13.479], [5.964, 1.988, 14.898], [3.976, 1.988, 16.317], [3.976, 3.976, 0.709], [5.964, 3.976, 2.128], [5.964, 5.964, 3.547], [3.976, 5.964, 4.966], [3.976, 3.976, 6.385], [5.964, 3.976, 7.804], [5.964, 5.964, 9.223], [3.976, 5.964, 10.642], [3.976, 3.976, 12.06], [5.964, 3.976, 13.479], [5.964, 5.964, 14.898], [3.976, 5.964, 16.317], [7.935, 0.001, 17.69], [1.993, 0.016, 19.148], [1.971, 2.017, 20.507], [7.949, 1.986, 21.823], [0.021, 0.035, 23.186], [1.97, 0.052, 24.531], [1.988, 1.96, 25.901], [0.015, 2.012, 27.244], [0.036, 3.976, 17.686], [1.97, 3.958, 19.123], [1.991, 5.934, 20.497], [0.109, 5.966, 21.919], [7.942, 3.942, 23.166], [1.974, 3.918, 24.526], [1.884, 5.99, 25.852], [7.924, 5.942, 27.287], [3.987, 0.119, 17.792], [5.956, 0.136, 19.052], [5.981, 1.967, 20.498], [3.98, 1.989, 21.83], [3.958, 0.015, 23.214], [5.986, 0.009, 24.524], [5.964, 1.995, 25.877], [3.958, 1.986, 27.269], [3.935, 3.862, 17.786], [5.983, 3.844, 19.029], [5.956, 5.986, 20.478], [3.864, 5.961, 21.93], [3.989, 3.96, 23.194], [5.982, 3.965, 24.516], [6.075, 5.955, 25.824], [4.008, 5.969, 27.323], [7.935, 0.001, 28.651], [1.993, 0.016, 30.109], [1.971, 2.017, 31.468], [7.949, 1.986, 32.784], [0.036, 3.976, 28.647], [1.97, 3.958, 30.084], [1.991, 5.934, 31.457], [0.109, 5.966, 32.88], [3.987, 0.119, 28.753], [5.956, 0.136, 30.013], [5.981, 1.967, 31.459], [3.98, 1.989, 32.79], [3.935, 3.862, 28.747], [5.983, 3.844, 29.989], [5.956, 5.986, 31.439], [3.864, 5.961, 32.89]]}, "superlattice_after_relaxing": {"cell_A": [[7.952, 0.0, 0.0], [0.0, 7.952, 0.0], [0.0, 0.0, 33.468]], "symbols": ["Ge", "Ge", "Ge", "Ge", "Ge", "Ge", "Ge", "Ge", "Ge", "Ge", "Ge", "Ge", "Ge", "Ge", "Ge", "Ge", "Ge", "Ge", "Ge", "Ge", "Ge", "Ge", "Ge", "Ge", "Ge", "Ge", "Ge", "Ge", "Ge", "Ge", "Ge", "Ge", "Ge", "Ge", "Ge", "Ge", "Ge", "Ge", "Ge", "Ge", "Ge", "Ge", "Ge", "Ge", "Ge", "Ge", "Ge", "Ge", "Ge", "Ge", "Si", "Si", "Si", "Si", "Si", "Ge", "Si", "Si", "Si", "Si", "Si", "Ge", "Ge", "Si", "Si", "Si", "Si", "Si", "Si", "Si", "Si", "Ge", "Si", "Ge", "Sn", "Si", "Si", "Si", "Si", "Sn", "Ge", "Ge", "Si", "Si", "Si", "Si", "Si", "Si", "Si", "Si", "Si", "Si", "Si", "Ge", "Sn", "Si"], "positions_A": [[0.033, 0.01, 0.711], [1.991, 0.028, 2.166], [1.986, 1.987, 3.603], [-0.019, 1.985, 4.982], [-0.007, -0.006, 6.395], [1.985, 0.0, 7.813], [1.986, 1.986, 9.241], [-0.001, 1.989, 10.669], [-0.008, -0.004, 12.089], [1.989, -0.012, 13.493], [1.995, 1.991, 14.873], [0.04, 2.023, 16.314], [0.021, 3.96, 0.717], [1.987, 3.943, 2.163], [1.991, 5.961, 3.547], [-0.005, 5.964, 4.962], [-0.008, 3.979, 6.394], [1.986, 3.976, 7.815], [1.986, 5.967, 9.239], [-0.004, 5.967, 10.66], [-0.002, 3.984, 12.086], [1.997, 3.994, 13.491], [1.995, 5.967, 14.939], [0.005, 5.937, 16.365], [3.937, 0.021, 0.69], [5.956, -0.007, 2.094], [5.961, 1.981, 3.529], [3.991, 1.986, 4.984], [3.981, -0.004, 6.4], [5.965, -0.003, 7.822], [5.966, 1.988, 9.242], [3.977, 1.986, 10.663], [3.985, -0.004, 12.088], [5.965, 0.002, 13.531], [5.96, 2.005, 14.943], [3.938, 1.996, 16.337], [3.949, 3.948, 0.709], [5.959, 3.978, 2.113], [5.956, 5.966, 3.535], [3.977, 5.963, 4.972], [3.982, 3.977, 6.399], [5.964, 3.979, 7.823], [5.965, 5.965, 9.239], [3.98, 5.97, 10.655], [3.979, 3.984, 12.071], [5.958, 3.98, 13.504], [5.961, 5.953, 14.946], [3.975, 5.966, 16.384], [7.957, 0.029, 17.728], [2.023, 0.002, 19.149], [2.005, 2.016, 20.49], [7.946, 1.984, 21.772], [0.02, 0.044, 23.163], [1.968, 0.055, 24.513], [1.988, 1.958, 25.886], [0.013, 2.011, 27.226], [0.052, 3.955, 17.736], [1.997, 3.975, 19.128], [1.997, 5.936, 20.509], [0.111, 5.967, 21.915], [7.94, 3.933, 23.14], [1.972, 3.914, 24.508], [1.881, 5.99, 25.834], [7.921, 5.942, 27.269], [3.975, 0.026, 17.721], [5.934, 0.121, 19.019], [5.95, 1.965, 20.459], [3.986, 1.988, 21.832], [3.961, 0.015, 23.21], [5.991, 0.011, 24.509], [5.965, 1.994, 25.86], [3.96, 1.984, 27.252], [3.929, 3.96, 17.728], [5.962, 3.862, 19.01], [5.961, 5.991, 20.475], [3.871, 5.963, 21.93], [3.994, 3.96, 23.188], [5.987, 3.962, 24.5], [6.078, 5.955, 25.804], [4.011, 5.969, 27.307], [7.928, -0.001, 28.634], [1.988, 0.016, 30.084], [1.958, 2.017, 31.442], [7.959, 1.988, 32.793], [0.032, 3.975, 28.623], [1.963, 3.955, 30.055], [1.987, 5.93, 31.423], [0.119, 5.958, 32.849], [3.991, 0.121, 28.741], [5.958, 0.137, 30.011], [5.989, 1.973, 31.458], [3.964, 1.995, 32.746], [3.936, 3.858, 28.729], [5.985, 3.842, 29.973], [5.954, 5.979, 31.43], [3.847, 5.951, 32.856]]}, "run_times": ["r²SCAN+rVV10 relaxation of a strained layer in VASP, 2 runs (4 to 32 atoms): 59 to 1,232 s each on 16 vCPUs (AMD EPYC, Intel Xeon).", "r²SCAN and HSE06 levels of a strained layer in VASP, 2 runs (4 to 32 atoms): 284 to 1,039 s each on 16 vCPUs (AMD EPYC).", "r²SCAN levels of a strained layer, without and with spin–orbit coupling, in VASP, 2 runs (4 to 32 atoms): 88 to 478 s each on 16 vCPUs (AMD EPYC, Intel Xeon).", "r²SCAN relaxation of the superlattice in VASP (96 atoms): 2,544 s on 60 vCPUs (AMD EPYC)."]}